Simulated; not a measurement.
{"step": "Rh(CH2CHCH2)(CO)2* → Rh(CH2CHCH)(CO)2* + H*", "face": "Rh(111)", "about": "Part of a network of reactions for the thermal atomic layer deposition of Rh on itself. The slab was cut from the crystal at rev-vdW-DF2's lattice (a = 3.811 Å), and is 6.6 Å thick, with its lowest 50% of atoms held. In rev-vdW-DF2's tests of this slab with Cl, CO and an adatom, a finer k-mesh than the energies' moved an energy of adsorption by up to 0.01 eV (0.6%), a wider cell (where the site was the same) by 0.04 eV (2.1%), and more held layers by 0.06 eV (3.0%), where the percentages are of those energies' mean size. The clean slab has no moment in rev-vdW-DF2, but r²SCAN+rVV10 has a magnetic state that is 3 meV an atom lower, which isn't used.", "method": "Plane-wave PAW DFT in our DFT code. rev-vdW-DF2 made the structures and vibrations, from starts that learned potentials proposed, and r²SCAN+rVV10, optB88-vdW and RPBE are single points on those structures. optB88-vdW is close kin to rev-vdW-DF2, so their agreement shows little, and RPBE has no dispersion, so it binds large fragments too weakly. A star marks what is adsorbed. Each fragment is alone in its cell on a clean face, where a film that grows is crowded and rough. Energies are electronic, with no zero-point energy unless they say so. The slab is Rh64, with its lowest 32 atoms held, in a cell of 1.01 nm² by 25 Å, with a dipole correction. Its k-mesh is 2×2 shifted for structures and 3×3 shifted for energies, which are extrapolated from a Gaussian smearing of 0.2 eV. Each energy had a search for lower electronic states. rev-vdW-DF2's also tested for a magnet, and the other methods have spin only where it found one. Wavenumbers are with the slab held still, so by the reduced mass the stretch of a bond to one of its atoms is too low, by up to about half where that atom is much the lighter. Reactants and products are each at their lowest found, and apart, from runs that aren't among those timed here. For a metal complex that any cycle doses, a whole silane, H2, O2, O3 and N2O, that is only among the forms in which it lands from the gas. Free molecules and solids were relaxed in rev-vdW-DF2 too, in cells and meshes of their own, and each method has one cutoff for them and the slab. Atoms count as bonded within 1.22 times the sum of their covalent radii plus 0.1 Å, and hollows of different stacking aren't told apart.", "search": "The learned potential PET-MAD began 18 scans and 40 guesses with the bonds half made, and refined the lowest, which it also tried at 24 other places. Another learned potential climbed from 32 copies of the lowest tops. DFT tried 4 of the lowest paths, and a lower one may exist. Moves between sites and conformers are taken to be faster than the step. One calculator jumped between all these structures, which is the likely cause of any warning on its trajectory's energy.", "known_errors": ["Against 15 barriers of small molecules on Ru, Rh, Ir and NiAl, derived from measurements (three are those of functionals that match molecular beams, one of them RPBE), the mean absolute error was 0.41 eV (46% of the mean size) in rev-vdW-DF2, 0.50 (55%) in r²SCAN+rVV10, 0.35 (39%) in optB88-vdW and 0.16 (18%) in RPBE. On average rev-vdW-DF2 put the 7 from the gas 0.56 eV (77%) too low, the 5 splittings on the surface 0.29 eV (31%) too low and the 3 recombinations 0.28 eV (22%) too high. In rev-vdW-DF2, 29 differences between them of over 0.2 eV (0.87 on average) were 58% off, and 86% had the right sign. So rev-vdW-DF2 missed our pass mark (0.2 eV and 25%, with differences under 50% off and 85% right in sign). RPBE met it. Trends between faces are barely tested. No measured case had a halogen, a precursor or a large ligand, or was on Mo or a silicide.", "In all 26 whole reactions that were checked against tabulated enthalpies (of metal halides, carbonyls and RuO₄), all four methods put the way from the gaseous precursor to the film too far uphill, by a mean 1.6 to 1.9 eV a molecule (47% to 57% of the mean size). Their spread doesn't show this error, and how it's shared among the steps is unknown.", "A random 162 steps were searched again on PET-MAD alone, about three times as hard and from another seed. In rev-vdW-DF2 its top was over 0.1 eV lower (about 14% of a typical barrier) in 24, and that much higher in 11. Only 10 of the lower ones were converged saddles that lead to the products, and those were at most 0.5 eV lower.", "As a test of the program alone, VASP made r²SCAN+rVV10 single points on the same structures for 1099 steps of smaller fragments without spin. Its barriers differed from our DFT code's by a mean 0.004 eV (0.6% of their mean size), and by at most 0.03."], "outcome": "The top is a saddle that was converged on DFT's forces, with a negative curvature along its mode. DFT relaxations from its two sides gave the structures before and after it. Those could stop at 0.05 eV/Å, so either may be a shelf and no true minimum.", "top_above_the_reactants_eV": {"rev-vdW-DF2": 0.69, "r²SCAN+rVV10": 0.57, "optB88-vdW": 0.89, "RPBE": 1.21, "range": "0.64 eV, 76% of their mean size (0.32 eV without RPBE)"}, "top_above_the_free_molecule_eV": {"rev-vdW-DF2": -2.58, "r²SCAN+rVV10": -3.21, "optB88-vdW": -2.36, "RPBE": -0.42, "range": "2.79 eV, 130% of their mean size (0.85 eV without RPBE)", "signs": "agree"}, "reaction_energy_eV": {"rev-vdW-DF2": -0.18, "r²SCAN+rVV10": -0.32, "optB88-vdW": -0.02, "RPBE": 0.27, "range": "0.59 eV, 299% of their mean size (0.30 eV without RPBE)", "signs": "differ, but only by RPBE's"}, "rates": {"about": "By transition-state theory, at kT/h over the highest in free energy of the top and the two sides, with no tunnelling, diffusion or count of equivalent paths. Where two fragments meet, a constant is per site, and is to be multiplied by both coverages. The adsorbate's atoms vibrate harmonically on a rigid slab, with imaginary modes and those under 50 cm⁻¹ raised to that, which understates the entropy of what is loosely bound.", "°C": [200, 300, 400], "forward": {"rev-vdW-DF2_zero_point_change_to_the_top_eV": -0.21, "rev-vdW-DF2_prefactor_over_the_top_at_300_°C_per_s": "7.5e+11", "log10_rate_constant_per_s": {"rev-vdW-DF2": [6.8, 7.7, 8.4], "r²SCAN+rVV10": [8.0, 8.7, 9.3], "optB88-vdW": [4.6, 5.9, 6.8], "RPBE": [1.2, 3.1, 4.5], "range": [6.8, 5.6, 4.8], "range_without_RPBE": [3.4, 2.8, 2.5]}}, "backward": {"rev-vdW-DF2_zero_point_change_to_the_top_eV": -0.05, "rev-vdW-DF2_prefactor_over_the_top_at_300_°C_per_s": "5.4e+12", "log10_rate_constant_per_s": {"rev-vdW-DF2": [3.9, 5.5, 6.6], "r²SCAN+rVV10": [3.7, 5.3, 6.5], "optB88-vdW": [3.4, 5.1, 6.2], "RPBE": [3.1, 4.8, 6.1], "range": [0.8, 0.7, 0.5], "range_without_RPBE": [0.5, 0.4, 0.4]}}, "from_the_gas": {"about": "Of an ideal gas that is trapped at every collision, and then either leaves or takes this step, on 15 sites a nm².", "collisions_per_site_and_s_at_10_Pa": [5700.0, 5200.0, 4800.0], "log10_chance_per_collision": {"rev-vdW-DF2": [0.0, 0.0, 0.0], "r²SCAN+rVV10": [0.0, 0.0, 0.0], "optB88-vdW": [0.0, 0.0, 0.0], "RPBE": [-0.6, -1.5, -2.1], "range": [0.6, 1.5, 2.1], "range_without_RPBE": [0.0, 0.0, 0.0]}}}, "in_rev-vdW-DF2": {"apart": {"Rh(CH2CHCH2)(CO)2*": "Rh to 3 Rh; C to 1 Rh (×2)", "Rh(CH2CHCH)(CO)2*": "Rh to 3 Rh; C to 1 Rh (×3); C to 3 Rh", "H*": "H to 3 Rh"}, "along_the_path": {"before": {"eV_against_the_top_on_the_structures_mesh": -0.27, "parting_C7–H9_Å": 1.14, "bonded": "Rh to 3 Rh; C to 2 Rh; H to 1 Rh; C to 1 Rh; C to 3 Rh"}, "top": {"eV_against_the_top_on_the_structures_mesh": 0.0, "parting_C7–H9_Å": 1.56, "bonded": "Rh to 3 Rh; C to 3 Rh (×2); H to 1 Rh (×2); C to 1 Rh"}, "after": {"eV_against_the_top_on_the_structures_mesh": -0.59, "parting_C7–H9_Å": 3.11, "bonded": "Rh to 3 Rh; C to 3 Rh (×2); H to 1 Rh; H to 3 Rh; C to 1 Rh"}}, "at_the_top": {"bonds_to_the_slab_Å": {"Rh1–Rh(s)": [2.6, 2.67, 2.71], "C7–Rh(s)": [2.07, 2.15, 2.38], "H8–Rh(s)": [2.02], "H9–Rh(s)": [1.63], "C10–Rh(s)": [1.99], "C12–Rh(s)": [2.03, 2.05, 2.11]}, "own_bonds_Å": {"Rh1–C2": 2.21, "Rh1–C5": 2.21, "C2–C5": 1.41, "C5–C7": 1.48, "C7–H8": 1.14, "Rh1–C10": 1.96, "C10–O11": 1.18, "Rh1–O13": 2.3, "C12–O13": 1.23}, "bader_charge_e": -0.53, "bader_charges_e": {"Rh1": 0.41, "C2": -0.09, "C5": -0.05, "C7": -0.25, "C10": 0.82, "O11": -1.1, "C12": 0.59, "O13": -1.08}, "work_function_eV": {"clean": 5.43, "with_it": 5.07}, "d_band_centre_of_the_bonded_atoms_when_clean_eV": -1.77, "largest_move_of_a_slab_atom_Å": 0.17, "wavenumbers_cm-1": "782i 44 76 105 151 160 171 199 218 229 262 306 314 325 365 384 388 396 450 467 472 578 721 883 906 927 936 1060 1207 1227 1358 1461 1496 1772 1853 2475 3019 3035 3126", "structure_Å": "Rh1 0.00 0.00 2.20; C2 -0.79 -1.30 3.82; H3 -1.82 -1.00 4.02; H4 -0.11 -1.28 4.67; C5 -0.47 -2.10 2.71; H6 0.48 -2.65 2.72; C7 -1.40 -2.45 1.61; H8 -2.44 -2.06 1.90; H9 -1.61 -3.99 1.78; C10 -1.76 0.85 2.13; O11 -2.53 1.24 2.94; C12 2.51 -0.04 1.42; O13 2.26 -0.16 2.62; Rh(s) -0.21 -1.57 0.05; Rh(s) -1.57 0.82 0.15; Rh(s) 1.18 0.81 0.03; Rh(s) -1.51 -3.92 0.16; Rh(s) -2.92 -1.54 0.02; Rh(s) 3.86 0.78 0.13; Rh(s) 2.52 -1.58 0.06"}}, "doubts": ["Some of these results are doubtful; see the notes after them."], "notes_on_the_results": {"doubts": ["Rh(CH2CHCH)(CO)2* has a ligand that touches its Rh only by another atom than the usual C, which is 2.67 Å away."]}, "run_times": ["a search for a fragment's poses with the learned potential PET-MAD (77 atoms): 1,433 s on 16 vCPUs (AMD EPYC).", "a search for a step's saddles with the learned potential PET-MAD (77 atoms): 1,083 s on 16 vCPUs (AMD EPYC).", "rev-vdW-DF2 search for a saddle and its ends in our DFT code, with the learned potential PET-MAD choosing the steps, 2 runs (77 atoms): 801 to 1,172 s each on 16 vCPUs (AMD EPYC).", "rev-vdW-DF2 relaxation of a slab in our DFT code (64 atoms): 27 s on 16 vCPUs (AMD EPYC).", "rev-vdW-DF2 single point on a slab in our DFT code, with a search for lower electronic states, 3 runs (64 to 77 atoms): 18 to 477 s each on 16 vCPUs (AMD EPYC).", "r²SCAN+rVV10 single point on a slab in our DFT code, with a search for lower electronic states, 2 runs (64 to 77 atoms): 101 to 187 s each on 16 vCPUs (AMD EPYC).", "optB88-vdW single point on a slab in our DFT code, with a search for lower electronic states, 2 runs (64 to 77 atoms): 40 to 74 s each on 16 vCPUs (AMD EPYC).", "RPBE single point on a slab in our DFT code, with a search for lower electronic states, 2 runs (64 to 77 atoms): 29 to 70 s each on 16 vCPUs (AMD EPYC).", "searches for saddles and their ends with a learned potential, and not DFT (77 atoms): 19 s on one shared H100.", "rev-vdW-DF2 force constants of an adsorbate by finite differences in our DFT code, 3 runs (77 atoms): 546 to 715 s each on 16 vCPUs (AMD EPYC)."]}